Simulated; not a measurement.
{"formula": "Bi2RuO6", "space_group": "C2/m", "property": "vacancy", "of": {"defect": "O vacancy", "charge": 0}, "method": {"name": "r²SCAN supercell, relaxed in a fixed cell", "program": "dft", "known_error": "In 25 pure metals the vacancy's energy was 0.3 eV from the measured one on average and up to 1.1 eV off, and O's in twelve oxides 0.8 eV and up to 1.9; no alloy or metallic compound was checked, and of magnetic compounds only two oxides, whose O vacancies were 0.3 and 0.9 eV too high."}, "notes": ["Only the neutral defect was calculated, though in a crystal with a gap a charged one may cost less.", "An element's sites are numbered in the order in which the structure lists them.", "The values leave out spin–orbit coupling.", "The remaining notes are on the crystal's structure and ground state.", "The magnetic orders were compared without spin–orbit coupling, which is strong on Ru, and can change which is lowest.", "r²SCAN can choose the wrong magnetic order, or give one to a crystal that really has none."], "caution": "The crystal's structure or ground state is in some doubt; see the notes after the results.", "structure": {"cell": {"a": 15.847, "b": 3.809, "c": 8.065, "beta": 102.05}, "sites": [["Bi", "4i", 0.1628, 0, 0.0709], ["Bi", "4i", 0.1771, 0, 0.6066], ["Ru", "4i", 0.4977, 0, 0.2951], ["O", "4i", 0.0045, 0, 0.7016], ["O", "4i", 0.2312, 0, 0.3635], ["O", "4i", 0.2549, 0, 0.8827], ["O", "4i", 0.3887, 0, 0.1691], ["O", "4i", 0.4258, 0, 0.8362], ["O", "4i", 0.4222, 0, 0.4892]], "relaxed_in": "r²SCAN", "starting_structure": "a guess, made by putting other elements into another crystal's structure, and relaxing or resizing it with learned potentials"}, "values": {"formation_energy_with_its_atom_put_in_its_element_eV": null, "element_as": null, "change_of_net_moment_muB": null}, "ground_state": {"method": "r²SCAN", "program": "dft", "energy_above_hull_meV_per_atom": 0, "magnetic_order": "antiferromagnetic"}, "notes_on_the_results": {"notes": ["Its energy isn't settled. Of the 65 atoms over 5.1 Å away, it moves 1 by more than the 0.5 Å that is allowed. The largest such move is O's 0.60 Å, so the supercell may be too small for it, or the crystal unstable. It changes the moments of atoms over 5.1 Å away by up to 0.5 μB, so the supercell has left the crystal's magnetic state. In a supercell of 108 atoms that repeats every 10.2 Å, the calculation gave 0.78 eV for the vacancy on O3, against O₂ molecules. The vacancy is set against the supercell relaxed without it, which lies 0.17 eV under the undistorted crystal. The cell's net moment changed by 2.00 μB. A lone vacancy's energy in this crystal may be very different, so nothing here counts as a value. A learned potential (PET-OMat) gave DFT its first guess.", "The remaining notes are on the crystal's structure and ground state.", "The ground state's band edges weren't searched for again with spin–orbit coupling, so its gap with that may be too wide.", "Without a U, the gap in r²SCAN of a compound with moments on an open d shell can be several times too narrow."]}, "run_times": {"this_property": ["The learned potential PET-OMat, relaxations of a supercell with a vacancy (107 atoms, 6 defect positions): 6.0 min on 16 vCPUs (Intel Xeon).", "r²SCAN relaxation in a fixed cell, 14 runs (8 k-points, spin-polarised): from 2.9 min (108 atoms, 7 steps) to 8.9 min (107 atoms, 11 steps) on 16 vCPUs, summing to 94 min.", "r²SCAN single point, 13 runs (spin-polarised): from 11 s (36 atoms, 24 k-points) to 6.6 min (108 atoms, 36 k-points) on 16 vCPUs, summing to 34 min.", "Together these used 36 vCPU-hours.", "Its runs, timed or not, include those on the perfect crystal, but not any shared ones behind its element's energy."]}}